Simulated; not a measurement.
{"formula": "Mg3V2Al18", "space_group": "Fd-3m", "property": "surface energy and work function", "of": {"face": "(1 0 0)", "terminations": ["2 Al, with 4 Al (out of MgAl4) at 0.71 Å and 2 Al at 1.43 Å beneath it as cut", "Mg (out of MgAl4), with 4 Al at 0.96 Å beneath it as cut"]}, "method": {"name": "r²SCAN on a slab", "program": "dft", "known_error": "In our r²SCAN tests, work functions were 0.2 eV too low on average and up to 0.7 (37 faces of 16 crystals), and five elements' mean surface energies within 21% of measurement; compounds' are untested."}, "notes": ["The surface stress is rough: in our test on one face of a metal, it went from 0.8 to 1.9 N/m with the mesh and the thickness.", "The cut isn't flat, but goes round some atoms.", "The cut breaks 24.8 Al–Al (2.69 to 2.91 Å), 19.1 Mg–Al (3.10 to 3.21 Å), 5.7 V–Al (2.57 to 2.79 Å) and 1.9 Mg–Mg (3.13 Å) bonds per nm², for the two new faces together.", "The slab's two sides differ, so its energy and stress are their means, and any pair of numbers is in the order of the terminations.", "The slab is bare and stoichiometric. A learned potential (PET-OMat) chose its cut and starting positions, from which r²SCAN relaxed it, with its middle held. A reconstruction may have been missed, and no other thickness was tried."], "values": {"mean_surface_energy_J_per_m2": 1.25, "work_function_eV": [4.57, 4.16], "mean_tensile_surface_stress_averaged_over_directions_N_per_m": 2.0, "outer_atoms_move_out_from_slab_middle_A": [{"Al": -0.01}, {"Mg": -0.3}]}, "structure": {"origin_choice": 2, "cell": {"a": 14.478}, "sites": [["Mg", "8a", 0.125, 0.125, 0.125], ["Mg", "16c", 0, 0, 0], ["V", "16d", 0.5, 0.5, 0.5], ["Al", "48f", 0.4856, 0.125, 0.125], ["Al", "96g", 0.0584, 0.0584, 0.3257]], "relaxed_in": "r²SCAN", "starting_structure": "a calculated one from the Materials Project", "slab": {"atoms": 92, "thickness_A": 14.5, "surface_cell": {"a": 10.24, "b": 10.24, "gamma": 90.0}}}, "ground_state": {"method": "r²SCAN", "program": "dft", "energy_above_hull_meV_per_atom": 0, "magnetic_order": "none"}, "notes_on_the_results": {"notes": ["Another cut of this face gives 1.27 J/m², as the mean of its two sides."]}, "run_times": {"this_property": ["The learned potential PET-OMat, first guess at the structure, which DFT may not use (46 atoms): 10 s on 4 vCPUs (AMD EPYC).", "The learned potential PET-OMat, screening and relaxations of candidate slabs, 4 runs: from 97 s (at most 112 atoms, 1 face) to 5.3 min (at most 200 atoms, 5 faces) on 16 vCPUs (AMD EPYC), summing to 11 min.", "r²SCAN relaxation in a fixed cell, 5 runs (92 atoms, cell with vacuum): from 49 s (16 k-points, 5 steps) to 1.9 min (12 k-points, 6 steps) on 16 vCPUs (AMD EPYC), summing to 6.4 min.", "r²SCAN single point, 8 runs: from 49 s (92 atoms, 36 k-points, cell with vacuum) to 1.8 min (92 atoms, 24 k-points, cell with vacuum) on 16 vCPUs (AMD EPYC), summing to 11 min.", "Together these used 7.5 vCPU-hours.", "These runs were for 5 cuts of its faces together."]}}